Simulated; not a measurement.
{"formula": "Rh2GaSi", "space_group": "P4/mmm", "property": "Bader charges", "method": {"name": "r²SCAN, with Bader's analysis of the density", "program": "our DFT code", "known_error": "In our tests on over 100 crystals, our DFT code's and VASP's mean charges of an element differed by 0.01 e in the median, and by about 0.3 e at most, in perchlorates, where our DFT code's match a calculation with all the electrons."}, "notes": ["A Bader charge is not an oxidation state: in a salt it's usually smaller, and in an alloy it also counts how the atoms share the space.", "Our own script averages the atoms' charges, and gives any maximum of the density on a bond between two like atoms of a non-metal or metalloid to those atoms.", "Electrons between the atoms, as in an electride, count as an atom's unless the density has a maximum there."], "values": {"mean_charges_e": {"Rh": -0.76, "Ga": 0.51, "Si": 1.01}, "mean_basin_volumes_Å3": {"Rh": 15.9, "Ga": 12.3, "Si": 9.0}}, "structure": {"cell": {"a": 2.835, "c": 6.612}, "sites": [["Rh", "2g", 0, 0, 0.2785], ["Ga", "1c", 0.5, 0.5, 0], ["Si", "1d", 0.5, 0.5, 0.5]], "relaxed_in": "r²SCAN", "starting_structure": "a calculated one from the Alexandria database"}, "ground_state": {"method": "r²SCAN", "program": "our DFT code", "energy_above_hull_meV_per_atom": 84, "magnetic_order": "none"}, "run_times": {"this_property": ["Our DFT code, r²SCAN single point with Bader charges (4 atoms, 3,920 k-points): 21 s on 4 vCPUs (AMD EPYC)."]}}